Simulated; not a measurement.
{"title": "Ru dissolved in MoP", "series": ["Guests in MoP, between the sites", "Guests in MoP, on the Mo site", "Guests in MoP, on the P site", "Ru in conducting borides, oxides and phosphides, between the sites", "Ru in conducting borides, oxides and phosphides, on a metal's site", "Ru in conducting borides, oxides and phosphides, on a non-metal's site"], "method": "Plane-wave PAW DFT in our DFT code, in a neutral periodic cell of the ideal crystal, of fixed size, at 0 K, with no zero-point energy or spin–orbit coupling. The learned potentials PET-MAD-S 1.6 and PET-OMat-S 1.0 proposed starting structures, and give none of the values. r²SCAN relaxed them with quicker settings: a 2×2×2 k-mesh, a smearing of 0.2 eV, coarser grids, larger cores for a host's late metals, and plane waves that fade out around 390 eV. r²SCAN's energies are single points at those structures, on a 5×5×5 mesh (interpolated from a coarser one) with that cutoff at 450 eV and a search for lower electronic and magnetic states, and are extrapolated from a smearing of 0.1 eV to none. PBEsol, RPBE and optB86b-vdW gave single points on the coarse mesh, with spin only where r²SCAN has moments and with those structures stretched to each one's own lattice, and take r²SCAN's correction for the mesh.", "definitions": "A solution energy is that of putting one guest atom in the crystal, and is positive where that costs energy. The guest comes from hexagonal close-packed Ru. A removed host atom goes to a reservoir at either of two limits. Each is where the host meets that pure element (body-centred cubic Mo; black P) or, if that comes first, where the other element's vacancies cost nothing. Each method has its own limits, which are named as in r²SCAN. These are outer bounds, which ignore antisites, the host's other compounds and any that the guest would form. A relaxation volume is by how much the defect would swell the crystal at a fixed shape (which the bulk modulus also assumes), from the cell's pressure. The strain energy is roughly what that swelling would take off the solution energy, and hasn't been taken off. A route's highest saddle includes the making of any vacancy, and so is its activation energy in equilibrium, along its easiest direction. Routes and sites that aren't listed aren't compared, and may be lower.", "known_errors": "These solution energies haven't been checked against measurements. Interstitials' barriers in compounds haven't been checked against measurements. In compounds, activation energies were on average 51% off the measured ones, and 9 of 10 were too high. That misses our mark for the values. In tests, a final mesh 1.6 times as dense moved 9 solution energies by 0.03 eV on average (0.9% of their size, and 0.06 eV at most). Cells of twice the size moved 15 solution energies by 0.05 eV on average (1.4% of their size, and 0.19 eV at most). VASP in our DFT code's place moved 9 solution energies by 0.01 eV on average (0.3% of their size, and 0.03 eV at most).", "doubts": ["Some of these results are doubtful; see the notes after them."], "host": {"name": "MoP", "structure": "WC type", "space_group": "P-6m2 (187)", "r²SCAN lattice constants, Å": [3.236, 3.236, 3.181], "r²SCAN bulk modulus, GPa": 233, "supercell": "128 sites, at least 12.73 Å from their images", "formation energy, eV per atom": {"r²SCAN": -0.71, "PBEsol": -0.76, "RPBE": -0.63, "optB86b-vdW": -0.69}, "r²SCAN mean Bader charges, e": {"Mo": 0.81, "P": -0.81}, "r²SCAN chemical potentials, in eV from the pure elements'": {"Mo-rich": {"Mo": 0.0, "P": -1.41}, "P-rich": {"Mo": -1.41, "P": 0.0}}}, "sites": {"on the Mo site": {"solution energy, eV": {"against pure Mo": {"r²SCAN": 0.84, "PBEsol": 0.94, "RPBE": 0.84, "optB86b-vdW": 0.92}, "Mo-rich": {"r²SCAN": 0.84, "PBEsol": 0.94, "RPBE": 0.84, "optB86b-vdW": 0.92}, "P-rich": {"r²SCAN": -0.57, "PBEsol": -0.58, "RPBE": -0.41, "optB86b-vdW": -0.45}}, "agreement": "r²SCAN, PBEsol, RPBE and optB86b-vdW put its value against pure Mo from 0.84 to 0.94 eV, a spread of 12% of r²SCAN's value.", "in r²SCAN": {"guest's nearest atoms' distances, Å": {"P": [2.46, 2.46, 2.46, 2.46, 2.46, 2.46], "Mo": [3.14, 3.14]}, "guest's Bader charge, e": 0.07, "guest's Bader volume, Å³": 15.0, "guest's moment, μB": 0.0, "relaxation volume, Å³": -1.4, "those distances in the perfect crystal, Å": {"P": [2.45, 2.45, 2.45, 2.45, 2.45, 2.45], "Mo": [3.18, 3.18]}, "guest's distance from the site, Å": 0.0, "largest move of a host atom, Å": 0.04, "strain energy of the fixed cell, eV": 0.0, "atoms around the guest (x y z from it, Å)": "P 1.62 -0.94 1.59; P 1.62 -0.94 -1.59; P -1.63 -0.94 1.59; P 0.00 1.88 1.59; P -1.63 -0.94 -1.59; P 0.00 1.88 -1.59; Mo 0.00 0.00 3.14; Mo 0.00 0.00 -3.14; Mo -3.24 0.00 0.00; Mo -1.62 2.80 0.00; Mo -1.62 -2.81 0.00; Mo 1.62 2.81 0.00; Mo 1.62 -2.81 0.00; Mo 3.24 0.00 0.00"}}, "on the P site": {"solution energy, eV": {"against pure P": {"r²SCAN": 4.6, "PBEsol": 4.74, "RPBE": 4.24, "optB86b-vdW": 4.46}, "Mo-rich": {"r²SCAN": 3.19, "PBEsol": 3.22, "RPBE": 2.98, "optB86b-vdW": 3.09}, "P-rich": {"r²SCAN": 4.6, "PBEsol": 4.74, "RPBE": 4.24, "optB86b-vdW": 4.46}}, "agreement": "r²SCAN, PBEsol, RPBE and optB86b-vdW put its value against pure P from 4.24 to 4.74 eV, a spread of 11% of r²SCAN's value.", "in r²SCAN": {"guest's nearest atoms' distances, Å": {"Mo": [2.54, 2.54, 2.54, 2.54, 2.54, 2.55], "P": [3.11, 3.11, 3.23, 3.23, 3.24, 3.24, 3.24, 3.24]}, "guest's Bader charge, e": -0.44, "guest's Bader volume, Å³": 16.2, "guest's moment, μB": 0.0, "relaxation volume, Å³": 5.5, "those distances in the perfect crystal, Å": {"Mo": [2.45, 2.45, 2.45, 2.45, 2.45, 2.45], "P": [3.18, 3.18]}, "guest's distance from the site, Å": 0.0, "largest move of a host atom, Å": 0.1, "strain energy of the fixed cell, eV": 0.01, "atoms around the guest (x y z from it, Å)": "Mo -1.69 0.98 -1.62; Mo -1.69 0.98 1.63; Mo 1.70 0.98 -1.62; Mo 0.01 -1.96 -1.62; Mo 0.01 -1.96 1.63; Mo 1.70 0.98 1.63; P 0.00 0.00 -3.11; P 0.00 0.00 3.11; P -3.23 0.00 0.00; P -1.61 -2.80 0.00; P -1.62 2.80 0.00; P 1.62 2.80 0.00; P 1.62 -2.80 0.00; P 3.24 0.00 0.00"}}, "added, as an interstitial": {"solution energy, eV": {"r²SCAN": 5.55, "PBEsol": 5.6, "RPBE": 5.27, "optB86b-vdW": 5.47}, "agreement": "r²SCAN, PBEsol, RPBE and optB86b-vdW put it from 5.27 to 5.60 eV, a spread of 6% of r²SCAN's value.", "in r²SCAN": {"form": "The guest lies off the sites, 1.87 Å from the nearest.", "guest's nearest atoms' distances, Å": {"P": [2.13, 2.13, 2.13], "Mo": [2.61, 2.61, 2.61, 2.61, 2.61, 2.61]}, "guest's Bader charge, e": -0.72, "guest's Bader volume, Å³": 13.8, "guest's moment, μB": 0.0, "relaxation volume, Å³": 21.1, "atoms around the guest (x y z from it, Å)": "P 1.84 1.07 0.00; P -0.01 -2.13 0.00; P -1.84 1.06 0.00; Mo 1.76 -1.01 -1.64; Mo 1.76 -1.01 1.64; Mo 0.00 2.03 -1.64; Mo -1.76 -1.01 -1.64; Mo 0.00 2.03 1.64; Mo -1.76 -1.01 1.64", "strain energy of the fixed cell, eV": 0.18}}}, "compared": {"Mo-rich": {"lowest of these sites": {"r²SCAN": "Mo site", "PBEsol": "Mo site", "RPBE": "Mo site", "optB86b-vdW": "Mo site"}, "each route's highest saddle over the guest on its lowest site, eV": {"as an interstitial": {"r²SCAN": 6.19, "PBEsol": 6.27, "RPBE": 5.88, "optB86b-vdW": 6.06}, "by Mo vacancies": {"r²SCAN": 6.07, "PBEsol": 6.31, "RPBE": 5.65, "optB86b-vdW": 5.96}, "by P vacancies": {"r²SCAN": 5.16, "PBEsol": 5.0, "RPBE": 4.65, "optB86b-vdW": 5.03}}, "lowest of these routes": {"r²SCAN": "by P vacancies", "PBEsol": "by P vacancies", "RPBE": "by P vacancies", "optB86b-vdW": "by P vacancies"}}, "P-rich": {"lowest of these sites": {"r²SCAN": "Mo site", "PBEsol": "Mo site", "RPBE": "Mo site", "optB86b-vdW": "Mo site"}, "each route's highest saddle over the guest on its lowest site, eV": {"as an interstitial": {"r²SCAN": 7.6, "PBEsol": 7.8, "RPBE": 7.13, "optB86b-vdW": 7.43}, "by Mo vacancies": {"r²SCAN": 4.66, "PBEsol": 4.78, "RPBE": 4.39, "optB86b-vdW": 4.58}, "by P vacancies": {"r²SCAN": 9.39, "PBEsol": 9.57, "RPBE": 8.42, "optB86b-vdW": 9.14}}, "lowest of these routes": {"r²SCAN": "by Mo vacancies", "PBEsol": "by Mo vacancies", "RPBE": "by Mo vacancies", "optB86b-vdW": "by Mo vacancies"}}}, "notes_on_the_results": {"doubts": ["The route by P vacancies has doubts, which its own record lists."]}, "run_times": ["r²SCAN relaxation of the perfect supercell, in our DFT code (128 atoms): 72 s on 16 vCPUs (AMD EPYC).", "r²SCAN single points at the full cutoff, on the fine mesh with a search for lower electronic states, and on the coarse mesh, in our DFT code (128 atoms): 1,116 s on 16 vCPUs (Intel Xeon).", "single points in PBEsol, RPBE, optB86b-vdW, in our DFT code, 4 runs (128 to 129 atoms): 131 to 740 s each on 8 vCPUs (AMD EPYC).", "relaxations of a reference crystal or molecule in each functional, in our DFT code, 8 runs (1 to 8 atoms): 5 to 62 s each on 8 vCPUs (AMD EPYC).", "a search for single sites' forms with the learned potential PET-OMat-S 1.0, which only proposes structures, 2 runs (128 atoms): 44 to 90 s each on 4 vCPUs (Intel Xeon).", "r²SCAN relaxations of one site, in our DFT code, 2 runs (128 atoms): 267 to 548 s each on 8 vCPUs (AMD EPYC).", "r²SCAN single points at the full cutoff, on the fine mesh with a search for lower electronic states, and on the coarse mesh, in our DFT code, 5 runs (128 to 129 atoms): 417 to 794 s each on 32 vCPUs (AMD EPYC, Intel Xeon).", "a search for forms and paths with the learned potential PET-OMat-S 1.0, which only proposes structures (129 atoms): 660 s on 8 vCPUs (Intel Xeon).", "a stretch of the search for the lowest path, which is many r²SCAN relaxations and elastic bands, in our DFT code, 7 runs (129 atoms): 475 to 7,148 s each on 16 vCPUs (AMD EPYC).", "single points in HSE06, in our DFT code (129 atoms): 54 s on one H200."]}